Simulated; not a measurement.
{"formula": "La3CoAg", "space_group": "C2/m", "property": "electric field gradients and quadrupole couplings", "method": {"name": "r²SCAN", "program": "dft", "known_error": "In our tests on 74 crystals, 83 quadrupole couplings of various elements lay typically 10% from the measured ones, and within 25% four times in five, though small ones can be far off."}, "notes": ["The gradients are for atoms at rest. Vzz is the tensor's principal value of largest size. A coupling is the size of eQVzz/h, for the isotope's tabulated quadrupole moment Q (Stone, IAEA, INDC(NDS)-0833, 2021). A site's number counts its element's sites in the structure's order.", "At La1, La2, La3 and Ag, a coarser mesh of k-points may change the gradient by up to a quarter, or by 0.04 × 10²¹ V/m² where it is small.", "The remaining notes are on the crystal's structure and ground state.", "r²SCAN puts the magnetic metals Cr, Fe and Co too low in energy beside many of their compounds, so one that has been made can seem unstable, most of all where that element is among its competing phases."], "caution": "Some of these results are doubtful; see the notes after them.", "values": {"sites": {"La1": {"Vzz_1e21_V_per_m2": 5.21, "asymmetry": 0.36, "isotope": "139La", "quadrupole_coupling_size_MHz": 26.0, "highest_NQR_line_MHz": 5.49}, "La2": {"Vzz_1e21_V_per_m2": 8.04, "asymmetry": 0.82, "isotope": "139La", "quadrupole_coupling_size_MHz": 40.1, "highest_NQR_line_MHz": 7.97}, "La3": {"Vzz_1e21_V_per_m2": -2.02, "asymmetry": 0.56, "isotope": "139La", "quadrupole_coupling_size_MHz": 10.1, "highest_NQR_line_MHz": 2.08}, "Co": {"Vzz_1e21_V_per_m2": -4.4, "asymmetry": 0.93, "Vzz_axis": "towards a neighbouring La", "isotope": "59Co", "quadrupole_coupling_size_MHz": 44.7, "highest_NQR_line_MHz": 8.68}, "Ag": {"Vzz_1e21_V_per_m2": -7.48, "asymmetry": 0.08}}}, "structure": {"cell": {"a": 12.39, "b": 5.495, "c": 9.114, "beta": 115.03}, "sites": [["La", "4i", 0.0971, 0, 0.2416], ["La", "4i", 0.1674, 0, 0.6571], ["La", "4i", 0.3754, 0, 0.0917], ["Co", "4i", 0.1274, 0, 0.9406], ["Ag", "4i", 0.4024, 0, 0.5421]], "relaxed_in": "r²SCAN", "starting_structure": "a calculated one from the Alexandria database"}, "ground_state": {"method": "r²SCAN", "program": "dft", "energy_above_hull_meV_per_atom": 67, "magnetic_order": "none"}, "notes_on_the_results": {"notes": ["By Löwdin's projections, Co's d orbitals hold 7.99 electrons, and dxy + dx²−y² − (dxz + dyz)/2 − dz² is +0.03, with z along the axis of Vzz. These counts move charge from anions to cations, so they compare only between sites with like neighbours, and to about 0.03 electron. A positive imbalance makes Vzz more positive, but uneven p orbitals, which aren't counted, often outweigh it.", "Where the asymmetry is near 1, Vzz's sign and axis say little.", "The remaining notes are on the crystal's structure and ground state.", "The crystal lies 67 meV per atom above another structure of this formula, one built by analogy with a form of La₃RuAg, in space group Pnma."]}, "run_times": {"this_property": ["r²SCAN single point with electric field gradients, 2 runs (10 atoms): 29 s (756 k-points) and 59 s (1,512 k-points) on 16 vCPUs (AMD EPYC).", "r²SCAN single point (10 atoms, 384 k-points): 29 s on 16 vCPUs (AMD EPYC).", "Together these used 31 vCPU-minutes."]}}